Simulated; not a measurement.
{"formula": "ScHfSnC", "space_group": "P-3m1", "property": "Mössbauer parameters", "of": {"nucleus": "119Sn"}, "method": {"name": "r²SCAN", "program": "dft", "known_error": "In our tests its isomer shifts missed 27 measured ones by 0.12 mm/s on average, and its splittings were typically a quarter off, and too large for tin(II)."}, "notes": ["The parameters are for atoms at rest. Velocities are for the γ ray of 23.87 keV. The splitting has the sign of eQVzz, for the excited level's tabulated quadrupole moment Q of −132 mb (Stone, IAEA, INDC(NDS)-0833, 2021).", "The isomer shift is against CaSnO₃ or SnO₂, from the density at the nucleus by a straight line that is fitted to the measured shifts of 27 sites. How well it ranks similar crystals hasn't been tested.", "Spin–orbit coupling is left out, which can move the gradients at and beside Hf and Sn. In our tests it moved some heavy elements' by next to nothing, and Bi's in Bi₂Se₃ by over half."], "structure": {"cell": {"a": 3.358, "c": 14.546}, "sites": [["Sc", "2d", "1/3", "2/3", 0.0827], ["Hf", "2d", "1/3", "2/3", 0.4163], ["Sn", "2d", "1/3", "2/3", 0.7472], ["C", "1a", 0, 0, 0], ["C", "1b", 0, 0, 0.5]], "relaxed_in": "r²SCAN", "starting_structure": "a calculated one from the Open Quantum Materials Database"}, "values": {"sites": {"Sn": {"isomer_shift_mm_per_s": 2.13, "quadrupole_splitting_mm_per_s": 2.69, "Vzz_1e21_V_per_m2": -32.5, "asymmetry": 0, "Vzz_axis": "along c"}}}, "ground_state": {"method": "r²SCAN", "program": "dft", "energy_above_hull_meV_per_atom": 75, "magnetic_order": "none"}, "notes_on_the_results": {"notes": ["By Löwdin's projections, Sn's valence shell holds 1.48 s and 2.91 p electrons, of which the p orbital along the axis of Vzz holds 1.27 electrons, and the two across it 0.82 each on average. These counts move charge from anions to cations, so they compare only between sites with like neighbours, and to about 0.03 electron. In our tests such counts followed large changes of a gradient, but not always those of about 10%. In a few test crystals an s electron was worth about +3.6 mm/s of shift, and a p electron −0.4."]}, "run_times": {"this_property": ["r²SCAN single point with electric field gradients, 2 runs (8 atoms): 16 s (1,805 k-points) and 43 s (3,042 k-points) on 16 vCPUs (Intel Xeon).", "r²SCAN single point (8 atoms, 900 k-points): 42 s on 4 vCPUs (Intel Xeon).", "Together these used 19 vCPU-minutes."]}}